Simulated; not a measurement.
{"formula": "Rb2NiFeS4", "space_group": "Fddd", "property": "refractive index and optical absorption", "method": {"name": "r²SCAN+rVV10 by independent particles, moved to HSE06's gap, without excitons, local fields, phonons or spin–orbit coupling", "program": "dft", "known_error": "We have no test on magnets, and in our tests on 54 other crystals with direct gaps over 1.2 eV, it missed the refractive index measured below the gap by 3% on average."}, "notes": ["HSE06 can open a false gap in a magnetic chalcogenide, pnictide or intermetallic compound of V, Cr, Fe, Co or Ni that is really a metal, or make a real gap far too wide: in one of our tests three times the measured one.", "The onsets share the error of HSE06's gap. In our tests on 44 magnetic insulators of 3d metals, HSE06 missed the measured gap, mostly an edge of absorption, by 0.7 eV on average, and was usually too wide.", "Coordinates of k are in the reciprocal axes of the conventional cell.", "The remaining notes are on the crystal's structure and ground state.", "r²SCAN's large moments can open a gap in a chalcogenide or pnictide of Fe, Co or Ni that is really a metal, as FeSe is, though a real gap may also be over twice as wide.", "r²SCAN+rVV10 can choose the wrong magnetic order, or give one to a crystal that really has none."], "caution": "Some of these results are doubtful; see the notes after them.", "structure": {"origin_choice": 2, "cell": {"a": 5.457, "b": 12.971, "c": 23.032}, "sites": [["Rb", "16g", 0.125, 0.125, 0.4464], ["Ni", "8a", 0.125, 0.125, 0.125], ["Fe", "8b", 0.125, 0.125, 0.625], ["S", "32h", 0.1264, 0.2811, 0.928]], "relaxed_in": "r²SCAN+rVV10", "starting_structure": "a calculated one from the Alexandria database"}, "values": {"refractive_index_at_long_wavelengths": 2.69, "electronic_permittivity": 7.26, "refractive_index_at_589_nm": 2.35, "refractive_index_at_589_nm_by_polarisation": {"along a": 2.43, "along b": 2.26, "along c": 2.52}, "birefringence_at_long_wavelengths": 0.892, "birefringence_at_589_nm": 0.254, "abbe_number": null, "onset_of_direct_absorption_at_1_per_μm_eV": 1.29, "onset_above_band_gap_eV": 0.05, "onset_of_direct_absorption_at_10_per_μm_eV": 1.34, "direct_absorption_at_589_nm_per_μm": 31, "efficiency_of_an_ideal_solar_cell_0.5_μm_thick_by_direct_absorption_percent": 31.3}, "ground_state": {"method": "r²SCAN+rVV10", "program": "dft", "energy_above_hull_meV_per_atom": 54, "magnetic_order": "ferrimagnetic"}, "notes_on_the_results": {"notes": ["Every transition is moved up by 0.97 eV, which makes the least direct gap 1.29 eV, as in HSE06. The band gap in HSE06 is 1.24 eV, and without phonons nothing is absorbed between the two.", "The transition across r²SCAN+rVV10's least direct gap, at a point near k = (0.48, 0.05, 0.48), is forbidden or nearly so: its Kane energy 2|p|²/m is under 0.01 eV. The first transition at that point whose mean Kane energy is 1 eV or more lies 2.87 eV higher. But absorption is strong just above that gap, so the transition across the least direct gap doesn't describe the edge.", "Some polarisation reaches 1 per μm at 1.29 eV, and at 1.51 eV all of them do, a spread of 0.21 eV. By axis, it is first reached at 1.29 eV along a, 1.51 eV along b and 1.33 eV along c.", "Up to 8 eV, the mean ε₂, smoothed by 0.1 eV, has 5 peaks, of which the lowest in energy and the most prominent are 6.7 at 1.5 eV, 7.0 at 2.0 eV, 4.7 at 3.0 eV and 4.7 at 4.3 eV.", "Light of 589 nm lies above the direct gap, so the index there is the real part of a complex one, which we haven't tested and which can change fast with the wavelength. The mean index doesn't rise from 656 nm to 486, where it is 2.90 and 1.97, so it has no Abbe number.", "Sunlight (AM1.5G) offers 38.0 mA/cm² above the band gap of 1.24 eV, of which a film 500 nm thick on a mirror, with no reflection at its front, absorbs 35.9 by direct transitions. With only the radiative loss of a perfect absorber with that gap, a film's efficiency would be 31.3%. That is as uncertain as the absorption near the edge.", "The shift exceeds the gap that it corrects, so the strength of the absorption near the edge is uncertain. Where that absorption is strong, the index is uncertain too, even at long wavelengths. In a magnet one shift for all transitions is crude, and those within an ion's own shell, which colour many such crystals, are missing."]}, "run_times": {"this_property": ["HSE06 single point with band energies (16 atoms, 24 k-points, bands at 4 k-points, spin-polarised): 1.7 min on 16 vCPUs (Intel Xeon).", "r²SCAN+rVV10 single point with independent-particle optics (16 atoms, 160 k-points, 80-point k-mesh for the optics, 172 bands, k·p interpolation between the k-points, spin-polarised): 2.2 min on 16 vCPUs (Intel Xeon).", "r²SCAN+rVV10 single point with independent-particle optics (16 atoms, 160 k-points, 1 k-point for the optics, 41 empty bands, spin-polarised): 60 s on 16 vCPUs (AMD EPYC).", "Together these used 78 vCPU-minutes."]}}